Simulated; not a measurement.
{"formula": "C16H6F10N2", "space_group": "P-1", "property": "effective masses", "method": {"name": "r²SCAN+rVV10 without spin–orbit coupling or phonons, as the bare bands' conductivity masses, averaged over each edge's carriers at 300 K", "program": "The DFT code and BoltzTraP2 26.3.1", "known_error": "We have no test on crystals of molecules or on bands as narrow as its electrons', whose masses depend strongly on the functional, and whose real carriers often hop as small polarons."}, "notes": ["A carrier's mass is the harmonic mean over directions.", "The distance to the next band is the least at one k-point, among the states within 0.1 eV of the edge.", "Values are capped at 50 mₑ. A heavier mass is only rough, and the interpolation's noise can make it far too light.", "Coordinates of k are in the reciprocal axes of the conventional cell.", "The remaining notes are on the crystal's structure and ground state.", "In a crystal of molecules, the gap in r²SCAN+rVV10 was typically 35 to 45% narrower than by G₀W₀ in our tests."], "caution": "Some of these results are doubtful; see the notes after them.", "values": {"electron_mass_mₑ": 11, "electron_masses_by_direction_mₑ": {"at 12° from [110]": 4.6, "at 23° from a": 22, "at 6° from the normal to the ab plane": "over 50"}, "electron_density_of_states_mass_mₑ": 11, "effective_density_of_conduction_states_at_300_K_per_cm3": 8.8e+20, "conduction_bottom_at": "near k = (−0.08, 0.05, 0.29)", "distance_to_the_next_conduction_band_eV": 1.05, "hole_mass_mₑ": 2.7, "hole_masses_by_direction_mₑ": {"at 14° from [01−1]": 1.7, "at 24° from [111]": 2.7, "at 17° from [1−10]": 6.9}, "hole_density_of_states_mass_mₑ": 2.7, "effective_density_of_valence_states_at_300_K_per_cm3": 1.1e+20, "valence_top_at": "zone-boundary point k = (0.5, 0, −0.5)", "distance_to_the_next_valence_band_eV": 0.36}, "structure": {"cell": {"a": 6.114, "b": 7.449, "c": 8.252, "alpha": 91.69, "beta": 107.78, "gamma": 98.97}, "sites": [["C", "2i", 0.0033, 0.4321, 0.0651], ["C", "2i", 0.1966, 0.8312, 0.8623], ["C", "2i", 0.2095, 0.4574, 0.2219], ["C", "2i", 0.2053, 0.7945, 0.6973], ["C", "2i", 0.2418, 0.015, 0.9227], ["C", "2i", 0.2524, 0.9332, 0.5977], ["C", "2i", 0.2827, 0.1545, 0.8234], ["C", "2i", 0.2894, 0.1137, 0.6603], ["H", "2i", 0.2154, 0.3345, 0.2896], ["H", "2i", 0.2025, 0.5701, 0.307], ["H", "2i", 0.3689, 0.4938, 0.1886], ["N", "2i", 0.1714, 0.6994, 0.9735], ["F", "2i", 0.1743, 0.6222, 0.6335], ["F", "2i", 0.2415, 0.0584, 0.0808], ["F", "2i", 0.2583, 0.8938, 0.4403], ["F", "2i", 0.3131, 0.3277, 0.8831], ["F", "2i", 0.3273, 0.2476, 0.5637]], "relaxed_in": "r²SCAN+rVV10", "starting_structure": "a measured one from the Crystallography Open Database"}, "ground_state": {"method": "r²SCAN+rVV10", "program": "dft", "energy_above_hull_meV_per_atom": 363, "magnetic_order": "none"}, "notes_on_the_results": {"notes": ["Electrons, whose edge lies at a point near k = (−0.08, 0.05, 0.29): 4.61 mₑ at 12° from [110], 22.2 at 23° from a and 50 at 6° from the normal to the ab plane, with a harmonic mean of 10.6. Their density-of-states mass, with all bands and valleys, is 10.8 mₑ. At the edge's own wavevector, the next band lies 1.25 eV higher. Among the states within 0.1 eV of the edge, that vertical distance falls to about 1.05 eV.", "HSE06 puts the conduction bottom at Γ, so the electrons' masses may differ from these.", "The remaining notes are on the crystal's structure and ground state.", "Its volume ends 6% smaller than in the measured structure from which it began. The calculation leaves out thermal and zero-point expansion."]}, "run_times": {"this_property": ["r²SCAN+rVV10 single point with band energies, 6 runs (34 atoms, 36 k-points): from 5 s (bands at 7 k-points) to 26 s (bands at 320 k-points) on 16 vCPUs, summing to 1.7 min.", "BoltzTraP2, band interpolation and Boltzmann transport (34 atoms, 3 bands, 358 irreducible k-points): 5 s on 4 vCPUs (AMD EPYC).", "Together these used 27 vCPU-minutes."]}}